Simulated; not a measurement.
{"formula": "NbB2", "space_group": "P6/mmm", "property": "relaxed structure and ground state", "method": {"name": "AM05", "program": "VASP 6.6.1", "in_general": "The crystal is relaxed with density functional theory in VASP, a plane-wave PAW code, using AM05, a GGA functional, with spin. DFT starts from a learned potential's guess (PET-MAD or PET-OMat) where that lies near the starting structure, and from the starting structure too where the guess goes far. A few collinear magnetic orders are tried wherever a moment survives, and the relaxation keeps the starting symmetry unless such an order lowers it. All this is at 0 K, for perfectly ordered crystals, without zero-point energy, spin–orbit coupling, a Hubbard U or long-range dispersion forces. VASP gives the energies, forces and stresses, and our own optimiser moves the atoms and the cell, with the stress corrected for the finite cutoff."}, "structure": {"cell": {"a": 3.096, "c": 3.274}, "sites": [["Nb", "1a", 0, 0, 0], ["B", "2d", "1/3", "2/3", 0.5]], "relaxed_in": "AM05", "starting_structure": "a calculated one from the Materials Project", "before_relaxation": {"space_group": "P6/mmm", "cell": {"a": 3.111, "c": 3.345}, "sites": [["Nb", "1a", 0, 0, 0], ["B", "2d", "1/3", "2/3", 0.5]]}}, "values": {"volume_Å3_per_atom": 9.06, "density_g_per_cm3": 7.0, "formation_energy_eV_per_atom": -0.811, "band_gap_eV": 0.0, "magnetic_order": "none"}, "notes_on_the_results": {"notes": ["Relaxed NbB₂: space group P6/mmm, 3 atoms in the primitive cell, 9.06 Å³ per atom, 7.00 g/cm³", "Neighbours: Nb has 12 B at 2.42 Å and 8 Nb (6 at 3.10 and 2 at 3.27 Å). B has 3 B at 1.79 Å and 6 Nb at 2.42 Å.", "Formation energy: −0.811 eV per atom, from bcc Nb (space group Im-3m) and α-rhombohedral B (space group R-3m).", "Magnetism: no moments. No lower state came from starting with parallel spins.", "Band gap (AM05): none, so it is a metal. The density of states at the Fermi level, averaged over about 0.1 eV, is 0.33 per eV per atom."]}, "run_times": {"this_calculation": ["VASP, AM05 single point, 3 runs (3 atoms, light settings): from 5 s (10×10×10 k-mesh) to 14 s (10×10×10 k-mesh, spin-polarised) on 16 vCPUs, summing to 28 s.", "The learned potential PET-OMat, finite-difference Hessian to precondition DFT's relaxation, 2 runs (3 atoms): 8 s each on 4 vCPUs (Intel Xeon).", "VASP, AM05 relaxation, 2 runs (3 atoms): 39 s (900 k-points, 4 steps) and 57 s (4,624 k-points, 3 steps) on 16 vCPUs (AMD EPYC).", "VASP, AM05 single point with band energies (3 atoms, 2,028 k-points, bands at 317 k-points): 24 s on 16 vCPUs (AMD EPYC).", "Together these used 41 vCPU-minutes."]}}